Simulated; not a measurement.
{"formula": "C9H5O5Re", "space_group": "P-1", "property": "orbital make-up of the electronic states", "method": {"name": "r²SCAN+rVV10, with Löwdin's projections of the states", "program": "our DFT code", "known_error": "In our tests on 61 crystals, our DFT code and VASP agreed within 0.05 eV on a centre and 1 point on a share nine times in ten, but another choice of orbitals often changes a share by 10 to 60% of itself, and typically moves a centre by 0.1 eV, or by 0.3 for an early metal's d and 0.7 for a metal's p."}, "notes": ["Our DFT code projects the states on free atoms' orbitals, made orthogonal by Löwdin's method, and our own script averages over energy, so counts and shares are approximate.", "A shell's centre is the mean energy of the middle 80% of its filled states, over all its element's atoms, and its marks are the means around their 10% and 90% points. Its count includes its share of the bonds, so a formally empty shell has one too.", "What a shell has below the lowest energy that is counted, as in the 2s bands of N, O and F, is left out, so its count can be short.", "Energies are from the valence-band top, and states are counted down to −12 eV. A shell may have gaps between its marks, so its centre is a mean and needn't be a level. Weight in a distant band can pull a mark far out, and the centre too.", "The shares of the highest filled and the lowest empty state are means over any states that are degenerate with them. Those within 0.3 eV can differ, since a flatter band nearby can outweigh that state.", "The rest of the states lies in shells that aren't named, such as most elements' outer s, or in no orbital, as between the atoms. Most metals' empty p shells aren't projected on, so their neighbours' counts and shares take in part of that weight.", "These states are calculated without spin–orbit coupling, which would split Re 5d.", "The remaining notes are on the crystal's structure and ground state.", "In a crystal of molecules, the gap in r²SCAN+rVV10 was typically 35 to 45% narrower than by G₀W₀ in our tests."], "structure": {"cell": {"a": 6.764, "b": 7.819, "c": 9.328, "alpha": 80.36, "beta": 84.63, "gamma": 71.64}, "sites": [["Re", "2i", 0.1969, 0.4221, 0.2645], ["H", "2i", 0.0855, 0.0224, 0.8858], ["H", "2i", 0.0603, 0.1195, 0.4495], ["H", "2i", 0.3635, 0.213, 0.5536], ["H", "2i", 0.3505, 0.7635, 0.664], ["H", "2i", 0.4781, 0.8421, 0.9034], ["C", "2i", 0.0986, 0.4665, 0.7353], ["C", "2i", 0.1404, 0.0651, 0.1362], ["C", "2i", 0.1971, 0.1399, 0.3892], ["C", "2i", 0.2261, 0.5624, 0.0807], ["C", "2i", 0.2316, 0.6067, 0.3595], ["C", "2i", 0.2504, 0.1212, 0.2386], ["C", "2i", 0.3561, 0.1894, 0.4438], ["C", "2i", 0.4426, 0.1617, 0.2022], ["C", "2i", 0.491, 0.7978, 0.6718], ["O", "2i", 0.0157, 0.9924, 0.8055], ["O", "2i", 0.1969, 0.0696, 0.0063], ["O", "2i", 0.2526, 0.6415, 0.968], ["O", "2i", 0.278, 0.4045, 0.7342], ["O", "2i", 0.2633, 0.7103, 0.4225]], "relaxed_in": "r²SCAN+rVV10", "starting_structure": "a measured one from the Crystallography Open Database"}, "values": {"filled_shells": {"Re 5d": {"electrons_per_atom": 5.7, "centre_eV": -2.11, "lower_mark_eV": -7.0, "upper_mark_eV": -0.1}, "H 1s": {"electrons_per_atom": 0.6, "centre_eV": -6.58, "lower_mark_eV": -9.8, "upper_mark_eV": -4.2}, "C 2p": {"electrons_per_atom": 2.5, "centre_eV": -5.1, "lower_mark_eV": -8.8, "upper_mark_eV": -1.4}, "O 2p": {"electrons_per_atom": 4.5, "centre_eV": -4.99, "lower_mark_eV": -8.3, "upper_mark_eV": -1.3}}, "shares_within_0.3_eV_of_the_valence_band_top_percent": {"Re 5d": 47, "C 2p": 27, "O 2p": 23, "the rest": 3}, "shares_within_0.3_eV_of_the_conduction_band_bottom_percent": {"C 2p": 65, "O 2p": 25, "Re 5d": 3, "the rest": 7}, "shares_of_the_highest_filled_state_percent": {"Re 5d": 45, "C 2p": 29, "O 2p": 22, "the rest": 4}, "shares_of_the_lowest_empty_state_percent": {"C 2p": 65, "O 2p": 24, "Re 5d": 3, "the rest": 8}}, "ground_state": {"method": "r²SCAN+rVV10", "program": "our DFT code", "energy_above_hull_meV_per_atom": 240, "magnetic_order": "none"}, "notes_on_the_results": {"notes": ["The remaining notes are on the crystal's structure and ground state.", "Its volume ends 6% smaller than in the measured structure from which it began. The calculation leaves out thermal and zero-point expansion."]}, "run_times": {"this_property": ["Our DFT code, r²SCAN+rVV10 single point with density of states (40 atoms, 48 k-points, 432-point k-mesh for the density of states): 1.8 min on 16 vCPUs (AMD EPYC)."]}}